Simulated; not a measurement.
{"formula": "Zr6AuZn5", "space_group": "Immm", "property": "plasma frequency and Fermi velocity", "method": {"name": "r²SCAN", "program": "The DFT code and BoltzTraP2 26.3.1", "known_error": "In our tests on 28 metals, its plasma frequencies missed the measured ones by 13% in the median and were mostly too high, most of all in the magnets Fe and FeSn, at 1.7 and 2.6 times the measured."}, "notes": ["BoltzTraP2 interpolated the bands from 1173 irreducible k-points. The sums over the Fermi surface are at 300 K, without spin–orbit coupling. The plasma frequency is Drude's, unscreened. All electrons are taken to have one mean free path λ, which isn't calculated. Correlations that make electrons heavier are left out."], "values": {"plasma_frequency_eV": 2.32, "rms_fermi_velocity_1e5_m_per_s": 2.39, "resistivity_times_mean_free_path_1e-16_ohm_m2": 24.2, "lowest_plasma_frequency_eV": 2.12, "highest_plasma_frequency_eV": 2.54, "resistivity_times_mean_free_path_along_best_axis_1e-16_ohm_m2": 20.3, "resistivity_times_mean_free_path_along_worst_axis_1e-16_ohm_m2": 28.5}, "structure": {"cell": {"a": 4.747, "b": 6.642, "c": 14.226}, "sites": [["Zr", "4g", 0, 0.2559, 0], ["Zr", "8l", 0, 0.2473, 0.3314], ["Au", "2b", 0, 0.5, 0.5], ["Zn", "2c", 0.5, 0.5, 0], ["Zn", "4i", 0, 0, 0.1654], ["Zn", "4j", 0.5, 0, 0.3326]], "relaxed_in": "r²SCAN", "starting_structure": "a calculated one from the Alexandria database"}, "ground_state": {"method": "r²SCAN", "program": "dft", "energy_above_hull_meV_per_atom": 40, "magnetic_order": "none"}, "notes_on_the_results": {"notes": ["The plasma frequency is 2.54 eV along b, 2.29 along a and 2.12 along c, with a root mean square of 2.32. On their own k-mesh, these sums have 0.68 states per eV and atom at the Fermi level.", "The resistivity times λ is 20.3 × 10⁻¹⁶ Ω m² along b, 25.4 along a and 28.5 along c, with a harmonic mean of 24.2."]}, "run_times": {"this_property": ["r²SCAN single point with band energies, 7 runs (12 atoms, 192 k-points): from 10 s (bands at 65 k-points) to 40 s (bands at 1,173 k-points) on 16 vCPUs (AMD EPYC), summing to 2.8 min.", "BoltzTraP2, band interpolation and Boltzmann transport, 4 runs (12 atoms, 8 bands): from 3 s (65 irreducible k-points) to 8 s (1,173 irreducible k-points) on 4 vCPUs (AMD EPYC), summing to 18 s.", "Together these used 46 vCPU-minutes."]}}